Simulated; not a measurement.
{"material": "HfO2 with Nb on 12.5% of the cation sites and N on 6.25% of the anion sites, stress-free", "series": ["Fluorite oxides with 4 Nb on cation sites and 4 N on anion sites, in a cell of 32 formula units, stress-free: the host changes", "HfO2 with n Nb on cation sites and n N on anion sites, in a cell of 32 formula units, stress-free: the number n changes", "HfO2 with 4 X on cation sites and 4 N on anion sites, in a cell of 32 formula units, stress-free: the element X changes"], "method": "Plane-wave PAW DFT in our DFT code, with static nuclei, in a neutral periodic cell of 32 formula units, Hf28Nb4O60N4. Structures were searched with the learned potential PET-MAD, which also proposed the steps, and relaxed on r²SCAN+rVV10's forces at the k-point (¼, ¼, ¼). Values in r²SCAN, PBEsol and LDA are each relaxed again in that functional, on its own lattice, and HSE06's are single points on the r²SCAN+rVV10 structures. Energies, gaps and charges are taken on four k-points that include Γ, after a search for lower electronic states, which also tries spin in the main method, and in the others if the gap is narrow. A gap is between the last filled and the first empty level there, a defect's included. The smooth cutoff is centred at 570 eV, or 510 eV in HSE06. The cell's edges are free and its angles held. The polar phase's long axis is a, its polar and spacer layers alternate along b, and its polar axis is c. Space groups are those of the pure oxides. The starting state was tested for a plateau by relaxing its atoms further, towards 0.001 eV/Å, and then its cell if they moved, and any fall of over 0.5 meV per formula unit was kept. The reversed states and any minimum on a route weren't tested so. The cations are in one fixed quasi-random arrangement. Coordinations are Hoppe's effective ones, with their weighted bond lengths. The dopants' and vacancies' sites aren't searched again in the reversed state, so it can differ in energy. Uniform reversal is a climbing elastic band on which the rows of anions along c are held in step, as is the ions' net shift along a and b. The atoms are otherwise free. A barrier is its top over the starting state. That top wasn't tested for a second unstable direction, so a lower way may lie beside it. The polarisation is half the charge that a reversal moves along c, by Berry phases. Those phases, and the images' and the reversed state's energies, are at (¼, ¼, ¼). The steepest slope is the field along c at which the band's own path would run downhill throughout. Nothing is relaxed in a field, so it only estimates the intrinsic coercive field. Real films switch by nuclei and moving walls, at lower fields. The free path holds no atoms, and its barrier depends on the cell's size. It was searched with PET-MAD, on which its way between the saddles rests. The other methods have only the saddle that is highest in the main one.", "known_errors": ["The checks against measurements give mean differences, for r²SCAN+rVV10 unless another method is named. Our marks were set beforehand. A value's is in brackets, and changes between compositions or stresses have to be within 50% of their size, with 80% going the right way.", "The polarisation by the tetragonal route, against spontaneous ones inferred from Y-doped HfO2 films: 12% off on 3 values (mark 20%). This met our marks.", "That polarisation, against √3 times the remanent one of (111) HfO2 films with Ce, Y or Zr: 2.1 times as large on 5 values (mark 20%); the changes are 46% off; 2 of 2 go the right way. This missed our marks. A remanent value counts only the part of a film that is polar and switches.", "The steepest slope of a uniform reversal's energy against its polarisation, on the route where it's least, against the coercive fields along c of (111) HfO2 films with Ce, Y or Zr: 7.7 times as large on 5 values (mark 50%). This missed our marks. Films switch by nuclei and moving walls.", "Barriers have no measured values. Other dopants weren't checked, nor the effects of vacancies or strain.", "VASP's r²SCAN+rVV10 differs by 4% on 22 barriers (of 74 meV per formula unit on average).", "In undoped crystals, on 24 barriers (of 106 meV per formula unit on average), the differences from the RPA are 5% for r²SCAN+rVV10, 7% for r²SCAN, 5% for PBEsol, 9% for LDA and 12% for HSE06.", "The free path is searched twice, the second time harder, and the lower sound one is kept. ", "Our DFT code warns that the Berry phases' mesh is coarse, but 2×2×4 k-points changed 15 polarisations by 0.3% at most.", "Another quasi-random arrangement of the dopants changed 48 uniform barriers by 11% on average, and 37 meV per formula unit at most."], "starting_state": {"r²SCAN+rVV10": {"a_b_c_A": [5.224, 5.001, 5.038], "volume_per_cation_site_A3": 32.9, "by_element": {"Nb": {"coordination": 6.5, "bond_A": 2.07, "bader_charge_e": 2.76}, "Hf": {"coordination": 6.8, "bond_A": 2.132, "bader_charge_e": 2.72}, "O": {"coordination": 3.4, "bond_A": 2.124, "bader_charge_e": -1.35}, "N": {"coordination": 3.7, "bond_A": 2.092, "bader_charge_e": -1.56}}, "mean_anion_shifts_from_fluorite_A": {"tetragonal_along_a": 0.356, "polar_along_c": 0.287, "antipolar_along_c": 0.283}}, "gap_eV": {"r²SCAN+rVV10": 2.99, "HSE06": 3.89}}, "uniform_reversal": {"by the tetragonal structure": {"motion": "The threefold oxygens go back through their fluorite sites, and the same layers end polar.", "barrier_meV_per_formula_unit": {"r²SCAN+rVV10": 77.0, "r²SCAN": 72.3, "PBEsol": 74.9, "LDA": 79.3, "HSE06": 68.0}, "polarisation_uC_per_cm2": {"r²SCAN+rVV10": 54.6, "r²SCAN": 52.5, "PBEsol": 55.3, "LDA": 57.8}, "steepest_slope_as_a_field_there_and_back_MV_per_cm": {"r²SCAN+rVV10": [16.5, 16.9], "r²SCAN": [15.0, 15.8], "PBEsol": [16.2, 16.3], "LDA": [18.1, 18.3]}, "reversed_state's_energy_meV_per_formula_unit": {"r²SCAN+rVV10": 2.5, "r²SCAN": 2.5, "PBEsol": 3.1, "LDA": 3.2}, "r²SCAN+rVV10": {"tetragonal_minimum": "a distorted one, in which only 50% of the Hf and Zr that could have eight bonds keep them", "anions'_mean_travel_against_the_cations_A": 0.573, "effective_charge_of_an_anion_over_that_travel_e": -1.96, "images": {"charge_switched_uC_per_cm2": [0.0, 8.1, 16.8, 26.3, 37.0, 47.2, 56.2, 64.8, 74.6, 84.2, 93.2, 101.3, 109.3], "energy_meV_per_formula_unit": [0.0, 12.9, 41.2, 67.1, 77.0, 70.5, 63.0, 69.5, 75.8, 66.7, 42.0, 14.8, 2.5], "largest_force_left_eV_per_A": 0.05}}, "top": {"r²SCAN+rVV10": {"a_b_c_A": [5.212, 5.04, 5.055], "volume_per_cation_site_A3": 33.19, "by_element": {"Nb": {"coordination": 5.3, "bond_A": 2.008, "bader_charge_e": 2.73}, "Hf": {"coordination": 6.4, "bond_A": 2.127, "bader_charge_e": 2.73}, "O": {"coordination": 3.1, "bond_A": 2.113, "bader_charge_e": -1.35}, "N": {"coordination": 3.2, "bond_A": 2.061, "bader_charge_e": -1.57}}, "mean_anion_shifts_from_fluorite_A": {"tetragonal_along_a": 0.319, "polar_along_c": 0.092, "antipolar_along_c": 0.081}}, "gap_eV": {"r²SCAN+rVV10": 2.97, "HSE06": 3.88}}}, "with the layers changing roles": {"motion": "The spacer layers turn polar as the polar ones turn into spacers. Halfway is the Pbcn structure, or the tetragonal one where the antipolar shift vanishes.", "barrier_meV_per_formula_unit": {"r²SCAN+rVV10": 95.1, "r²SCAN": 68.6, "PBEsol": 97.8, "HSE06": 56.4}, "HSE06_along_the_band": {"about": "The r²SCAN+rVV10 top is image 9, where the start is 0. HSE06 was run on each inner image whose r²SCAN+rVV10 energy over the start is positive and exceeds 80% of HSE06's at that top, and its highest counts as its top. Its own path wasn't relaxed.", "energy_by_image_meV_per_formula_unit": {"2": 31.2, "3": 45.7, "4": 41.4, "5": 18.3, "6": -0.8, "7": 16.2, "8": 39.0, "9": 53.2, "10": 56.4, "11": 41.3}}, "another_way": "In r²SCAN+rVV10 this band keeps an antipolar shift halfway, as the Pbcn structure does. A second band to the same state, begun by the tetragonal structure, has a barrier of 95.6 meV per formula unit.", "polarisation_uC_per_cm2": {"r²SCAN+rVV10": 55.3, "r²SCAN": 52.8, "PBEsol": 56.0, "LDA": 59.0}, "steepest_slope_as_a_field_there_and_back_MV_per_cm": {"r²SCAN+rVV10": [15.4, 11.1], "r²SCAN": [17.4, 16.3], "PBEsol": [15.3, 10.7]}, "reversed_state's_energy_meV_per_formula_unit": {"r²SCAN+rVV10": 37.7, "r²SCAN": 36.0, "PBEsol": 40.7, "LDA": 43.5}, "no_field": "In LDA the band takes another way, or is too irregular for one.", "antipolar_shift_near_halfway_A": {"r²SCAN+rVV10": 0.4, "r²SCAN": 0.4, "PBEsol": 0.4, "LDA": 0.02}, "r²SCAN+rVV10": {"anions'_mean_travel_against_the_cations_A": 0.568, "effective_charge_of_an_anion_over_that_travel_e": -2.0, "images": {"charge_switched_uC_per_cm2": [0.0, 10.6, 22.4, 33.4, 42.1, 51.6, 56.4, 61.1, 66.8, 72.2, 86.5, 99.8, 110.6], "energy_meV_per_formula_unit": [0.0, 15.3, 51.7, 78.9, 86.1, 77.4, 68.2, 77.2, 90.7, 95.4, 80.6, 51.2, 37.7], "largest_force_left_eV_per_A": 0.07}}, "top": {"r²SCAN+rVV10": {"a_b_c_A": [5.496, 4.986, 5.099], "volume_per_cation_site_A3": 34.93, "by_element": {"Nb": {"coordination": 5.3, "bond_A": 1.998, "bader_charge_e": 2.75}, "Hf": {"coordination": 5.8, "bond_A": 2.09, "bader_charge_e": 2.73}, "O": {"coordination": 2.9, "bond_A": 2.085, "bader_charge_e": -1.35}, "N": {"coordination": 2.5, "bond_A": 1.98, "bader_charge_e": -1.54}}, "mean_anion_shifts_from_fluorite_A": {"tetragonal_along_a": 0.484, "polar_along_c": -0.09, "antipolar_along_c": 0.311}}, "gap_eV": {"r²SCAN+rVV10": 3.13, "HSE06": 4.01}}}, "across the cation planes": {"motion": "The threefold oxygens go on through a plane of cations, by the Pbcm structure. That moves charge the opposite way to the other two routes.", "barrier_meV_per_formula_unit": {"r²SCAN+rVV10": 150.9, "r²SCAN": 160.9, "PBEsol": 151.5, "LDA": 153.1, "HSE06": 174.0}, "polarisation_uC_per_cm2": {"r²SCAN+rVV10": 67.5, "r²SCAN": 68.9, "PBEsol": 67.0, "LDA": 66.7}, "steepest_slope_as_a_field_there_and_back_MV_per_cm": {"r²SCAN+rVV10": [17.0, 16.3], "r²SCAN": [17.7, 16.8], "PBEsol": [17.7, 17.1], "LDA": [18.8, 18.3]}, "reversed_state's_energy_meV_per_formula_unit": {"r²SCAN+rVV10": 11.6, "r²SCAN": 12.3, "PBEsol": 11.2, "LDA": 10.6}, "r²SCAN+rVV10": {"anions'_mean_travel_against_the_cations_A": 0.682, "effective_charge_of_an_anion_over_that_travel_e": -2.03, "images": {"charge_switched_uC_per_cm2": [0.0, 8.6, 19.8, 33.6, 49.4, 66.7, 84.6, 101.0, 114.7, 126.0, 135.0], "energy_meV_per_formula_unit": [0.0, 10.8, 44.3, 91.8, 134.2, 150.9, 135.8, 100.1, 56.7, 22.8, 11.6], "largest_force_left_eV_per_A": 0.05}}, "top": {"r²SCAN+rVV10": {"a_b_c_A": [5.245, 4.94, 4.99], "volume_per_cation_site_A3": 32.32, "by_element": {"Nb": {"coordination": 5.7, "bond_A": 2.019, "bader_charge_e": 2.75}, "Hf": {"coordination": 6.3, "bond_A": 2.12, "bader_charge_e": 2.71}, "O": {"coordination": 3.0, "bond_A": 2.094, "bader_charge_e": -1.34}, "N": {"coordination": 3.8, "bond_A": 2.081, "bader_charge_e": -1.57}}, "mean_anion_shifts_from_fluorite_A": {"tetragonal_along_a": 0.363, "polar_along_c": 0.62, "antipolar_along_c": 0.619}}, "gap_eV": {"r²SCAN+rVV10": 3.06, "HSE06": 3.97}}}}, "easiest_uniform_route": {"r²SCAN+rVV10": "by the tetragonal structure", "r²SCAN": "with the layers changing roles", "PBEsol": "by the tetragonal structure", "HSE06": "with the layers changing roles"}, "lowest_free_path_found": {"search": "PET-MAD relaxed 14 paths, towards 3 reversed states. The one that was kept, by its r²SCAN+rVV10 top, began as the route across the cation planes, taken by single rows of oxygen. It has 4 high summits in PET-MAD, of which r²SCAN+rVV10 refined 1.", "barrier_meV_per_formula_unit": {"r²SCAN+rVV10": 59.9, "r²SCAN": 64.2, "PBEsol": 58.4, "LDA": 58.3}, "PET-MAD": {"deepest_well_on_the_way_under_both_polar_states_meV_per_formula_unit": 13}, "r²SCAN+rVV10": {"barrier_eV_per_cell": 1.92, "barrier_over_the_lowest_uniform_one": 0.78, "rows_of_oxygen_at_the_top": {"under a fifth of the way": 0, "on their way": 3, "over four fifths of the way": 5}}, "top": {"r²SCAN+rVV10": {"a_b_c_A": [5.212, 4.973, 5.04], "volume_per_cation_site_A3": 32.66, "by_element": {"Nb": {"coordination": 6.4, "bond_A": 2.066, "bader_charge_e": 2.76}, "Hf": {"coordination": 6.7, "bond_A": 2.131, "bader_charge_e": 2.71}, "O": {"coordination": 3.3, "bond_A": 2.121, "bader_charge_e": -1.35}, "N": {"coordination": 3.8, "bond_A": 2.094, "bader_charge_e": -1.57}}, "mean_anion_shifts_from_fluorite_A": {"tetragonal_along_a": 0.318, "polar_along_c": 0.803, "antipolar_along_c": 0.802}}, "gap_eV": {"r²SCAN+rVV10": 2.98, "HSE06": 3.9}}}, "changes": {"from": "HfO2, stress-free", "the barrier to uniform reversal by the tetragonal structure, in meV per formula unit": {"r²SCAN+rVV10": -8.6, "r²SCAN": -12.3, "PBEsol": -4.9, "LDA": 0.4, "HSE06": -12.2, "methods_agree_on_the_sign": "too close to tell"}, "the barrier to uniform reversal with the layers changing roles, in meV per formula unit": {"r²SCAN": 3.1, "HSE06": 4.4, "methods_agree_on_the_sign": "yes among these, but there is no value in LDA"}, "the barrier to uniform reversal across the cation planes, in meV per formula unit": {"r²SCAN+rVV10": -16.8, "r²SCAN": -21.1, "PBEsol": -19.0, "LDA": -13.1, "HSE06": -26.1, "methods_agree_on_the_sign": "yes"}, "the barrier on the lowest free path found, in meV per formula unit": {"r²SCAN+rVV10": -1.0, "r²SCAN": -1.2, "PBEsol": -1.6, "LDA": -1.4, "methods_agree_on_the_sign": "too close to tell"}, "the polarisation that reverses by the tetragonal structure, in μC/cm²": {"r²SCAN+rVV10": 0.7, "r²SCAN": 0.3, "PBEsol": 0.9, "LDA": 0.9, "methods_agree_on_the_sign": "too close to tell"}, "the polarisation that reverses across the cation planes, in μC/cm²": {"r²SCAN+rVV10": -0.7, "r²SCAN": -0.4, "PBEsol": -0.7, "LDA": -0.7, "methods_agree_on_the_sign": "yes"}}, "r²SCAN+rVV10_structure_at_the_top_by_the_tetragonal_structure": {"cell_A": [[10.423, 0.0, 0.0], [0.0, 10.079, 0.0], [0.0, 0.0, 10.111]], "fractional_positions": {"Nb": "0.0142 0.0110 0.9985; 0.2502 0.5168 0.2670; 0.4991 0.5215 0.5340; 0.4941 0.7338 0.7614", "Hf": "0.0099 0.0089 0.4982; 0.9955 0.2392 0.2486; 0.9891 0.2408 0.7521; 0.0096 0.4914 0.0104; 0.0074 0.4991 0.5034; 0.9918 0.7553 0.2567; 0.9916 0.7511 0.7582; 0.2578 0.0098 0.2653; 0.2410 0.0123 0.7585; 0.2613 0.2481 0.0186; 0.2632 0.2582 0.5201; 0.2320 0.5110 0.7617; 0.2551 0.7527 0.0072; 0.2468 0.7521 0.5064; 0.5010 0.9972 0.0204; 0.4932 0.9952 0.5248; 0.5073 0.2547 0.2782; 0.4965 0.2520 0.7682; 0.5068 0.5051 0.0159; 0.4954 0.7371 0.2744; 0.7313 0.9875 0.2760; 0.7380 0.9978 0.7702; 0.7474 0.2428 0.0089; 0.7538 0.2324 0.5082; 0.7539 0.4899 0.2574; 0.7521 0.4969 0.7547; 0.7584 0.7433 0.0155; 0.7597 0.7337 0.5153", "O": "0.1507 0.1235 0.1380; 0.1094 0.1422 0.3833; 0.1432 0.1347 0.6306; 0.0963 0.3815 0.1568; 0.1774 0.4026 0.4117; 0.0904 0.3875 0.6542; 0.1692 0.3924 0.9155; 0.1570 0.6285 0.1405; 0.0997 0.6336 0.3819; 0.1379 0.6375 0.6345; 0.0969 0.6299 0.8869; 0.0861 0.8766 0.1243; 0.1483 0.8851 0.3813; 0.0829 0.8868 0.6379; 0.1610 0.8750 0.8810; 0.4045 0.1297 0.1491; 0.3553 0.1226 0.4000; 0.3945 0.1257 0.6483; 0.3520 0.1067 0.9002; 0.3412 0.3721 0.1812; 0.4314 0.3594 0.4368; 0.3386 0.3648 0.6768; 0.4183 0.3501 0.9281; 0.3996 0.6240 0.1407; 0.3522 0.6091 0.8946; 0.3386 0.8790 0.1387; 0.3980 0.8713 0.3940; 0.3359 0.8787 0.6383; 0.4176 0.8513 0.9035; 0.6564 0.1306 0.1490; 0.6010 0.1163 0.3973; 0.6443 0.1298 0.6446; 0.5988 0.1343 0.8973; 0.5954 0.3835 0.1496; 0.6706 0.3595 0.3822; 0.5894 0.3864 0.6495; 0.6594 0.3913 0.8997; 0.6519 0.6309 0.1490; 0.6037 0.6148 0.3982; 0.5963 0.6466 0.9038; 0.5794 0.8901 0.1766; 0.6469 0.8738 0.4270; 0.5715 0.8938 0.6874; 0.6688 0.9016 0.9344; 0.9049 0.1129 0.1185; 0.8564 0.1170 0.3758; 0.8928 0.1092 0.6289; 0.8485 0.1299 0.8768; 0.8501 0.3647 0.1339; 0.9188 0.3664 0.3852; 0.8402 0.3611 0.6354; 0.9106 0.3778 0.8811; 0.9054 0.6206 0.1268; 0.8534 0.6165 0.3788; 0.8968 0.6139 0.6294; 0.8460 0.6324 0.8742; 0.8314 0.8542 0.1701; 0.9019 0.8634 0.4111; 0.8248 0.8498 0.6706; 0.9141 0.8768 0.9080", "N": "0.1022 0.1306 0.8869; 0.3531 0.6136 0.3911; 0.3872 0.6254 0.6454; 0.6336 0.6346 0.6492"}}, "notes_on_the_results": {"doubts": ["In LDA the band with the layers changing roles settled on another way than in r²SCAN+rVV10, so its top (99.3 meV per formula unit) isn't counted as this route's barrier."]}, "run_times": ["tighter r²SCAN+rVV10 relaxations of the phases in our DFT code, 15 runs (96 atoms): 59 to 179 s each on 8 vCPUs (AMD EPYC, Intel Xeon).", "one route's r²SCAN+rVV10 relaxations and elastic bands in our DFT code, with starts and steps from PET-MAD, 5 runs (96 atoms): 1,196 to 2,544 s each on 8 vCPUs (AMD EPYC, AMD EPYC 9755, Intel Xeon).", "a search for paths with PET-MAD, and its r²SCAN+rVV10 saddles in our DFT code, 2 runs (96 atoms): 952 to 1,733 s each on 16 vCPUs (Intel Xeon).", "r²SCAN+rVV10 single points in our DFT code, with a search for lower electronic states and Bader charges (96 atoms): 3,938 s on 8 vCPUs (Intel Xeon).", "the phases, bands and saddle relaxed again in r²SCAN, in our DFT code, with steps from PET-MAD (96 atoms): 7,000 s on 8 vCPUs (Intel Xeon).", "tighter r²SCAN relaxations of the phases in our DFT code (96 atoms): 350 s on 8 vCPUs (Intel Xeon).", "r²SCAN single points in our DFT code, with a search for lower electronic states (96 atoms): 994 s on 8 vCPUs (Intel Xeon).", "the phases, bands and saddle relaxed again in PBEsol, in our DFT code, with steps from PET-MAD (96 atoms): 1,340 s on 8 vCPUs (AMD EPYC).", "tighter PBEsol relaxations of the phases in our DFT code (96 atoms): 271 s on 8 vCPUs (AMD EPYC).", "PBEsol single points in our DFT code, with a search for lower electronic states (96 atoms): 359 s on 8 vCPUs (Intel Xeon).", "the phases, bands and saddle relaxed again in LDA, in our DFT code, with steps from PET-MAD (96 atoms): 4,083 s on 8 vCPUs (Intel Xeon).", "tighter LDA relaxations of the phases in our DFT code (96 atoms): 227 s on 8 vCPUs (Intel Xeon).", "LDA single points in our DFT code, with a search for lower electronic states (96 atoms): 264 s on 8 vCPUs (Intel Xeon).", "HSE06 single points in our DFT code, with a search for lower electronic states (96 atoms): 3,461 s on 16 vCPUs (Intel Xeon).", "r²SCAN+rVV10 single points in our DFT code, with a search for lower electronic states and Berry phases (96 atoms): 2,718 s on 8 vCPUs (AMD EPYC).", "r²SCAN single points in our DFT code, with a search for lower electronic states and Berry phases (96 atoms): 1,986 s on 8 vCPUs (Intel Xeon).", "PBEsol single points in our DFT code, with a search for lower electronic states and Berry phases (96 atoms): 663 s on 8 vCPUs (Intel Xeon).", "LDA single points in our DFT code, with a search for lower electronic states and Berry phases (96 atoms): 603 s on 8 vCPUs (Intel Xeon).", "r²SCAN+rVV10 single points in our DFT code, with a search for lower electronic states, 2 runs (96 atoms): 171 to 641 s each on 8 vCPUs (AMD EPYC, Intel Xeon).", "r²SCAN+rVV10 single points in our DFT code, with a search for lower electronic states (96 atoms): 268 s on 16 vCPUs (AMD EPYC 9755).", "HSE06 single points in our DFT code, with a search for lower electronic states (96 atoms): 90 s on one H100."]}